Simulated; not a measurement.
{"formula": "Ca3Pd8Cu", "space_group": "R3m", "property": "plasma frequency and Fermi velocity", "method": {"name": "r²SCAN", "program": "The DFT code and BoltzTraP2 26.3.1", "known_error": "In our tests on 28 metals, its plasma frequencies missed the measured ones by 13% in the median and were mostly too high, most of all in the magnets Fe and FeSn, at 1.7 and 2.6 times the measured."}, "notes": ["BoltzTraP2 interpolated the bands from 290 irreducible k-points. The sums over the Fermi surface are at 300 K, without spin–orbit coupling. The plasma frequency is Drude's, unscreened. All electrons are taken to have one mean free path λ, which isn't calculated. Correlations that make electrons heavier are left out."], "structure": {"cell": {"a": 5.361, "c": 26.159}, "sites": [["Ca", "3a", 0, 0, 0], ["Ca", "3a", 0, 0, 0.1301], ["Ca", "3a", 0, 0, 0.518], ["Pd", "3a", 0, 0, 0.3174], ["Pd", "3a", 0, 0, 0.8179], ["Pd", "9b", 0.1669, 0.8331, 0.4004], ["Pd", "9b", 0.1667, 0.8333, 0.9021], ["Cu", "3a", 0, 0, 0.6479]], "relaxed_in": "r²SCAN", "starting_structure": "a calculated one from the Alexandria database"}, "values": {"plasma_frequency_eV": 3.44, "rms_fermi_velocity_1e5_m_per_s": 3.86, "resistivity_times_mean_free_path_1e-16_ohm_m2": 17.2, "lowest_plasma_frequency_eV": 3.09, "highest_plasma_frequency_eV": 3.6, "resistivity_times_mean_free_path_along_best_axis_1e-16_ohm_m2": 16.1, "resistivity_times_mean_free_path_along_worst_axis_1e-16_ohm_m2": 19.8}, "ground_state": {"method": "r²SCAN", "program": "dft", "energy_above_hull_meV_per_atom": 65, "magnetic_order": "none"}, "notes_on_the_results": {"notes": ["The plasma frequency is 3.60 eV in the ab plane and 3.09 along c, with a root mean square of 3.44. On their own k-mesh, these sums have 0.55 states per eV and atom at the Fermi level.", "The resistivity times λ is 16.1 × 10⁻¹⁶ Ω m² in the ab plane and 19.8 along c, with a harmonic mean of 17.2."]}, "run_times": {"this_property": ["r²SCAN single point with band energies (12 atoms, 242 k-points, bands at 48 k-points): 82 s on 4 vCPUs (Intel Xeon).", "r²SCAN single point with band energies, 4 runs (12 atoms, 242 k-points): from 30 s (bands at 290 k-points) to 81 s (bands at 320 k-points) on 16 vCPUs, summing to 3.0 min.", "BoltzTraP2, band interpolation and Boltzmann transport, 3 runs (12 atoms): from 4 s (7 bands, 48 irreducible k-points) to 5 s (8 bands, 98 irreducible k-points) on 4 vCPUs (AMD EPYC), summing to 13 s.", "Together these used 55 vCPU-minutes."]}}